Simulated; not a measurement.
{"formula": "MgTi2O5", "space_group": "Cmcm", "property": "point defect", "of": {"defect": "N on O's site", "site": ["O", "8f", 0, 0.3137, 0.0623]}, "method": {"name": "r²SCAN supercell at one k-point, searched from several starting structures in PBEsol, relaxed in VASP, given its energies by single points in our DFT code, corrected for its size, and set against HSE06's band edges", "program": "VASP 6.6.1 for the supercells' structures, with our DFT code for their energies, our DFT code for the band edges and the permittivity, and pydefect 0.10.1 for the correction", "known_error": "Twenty-four acceptors' levels were 0.26 eV from measured ones on average, and mostly too deep; formation energies were 0.5 eV off for Schottky and Frenkel pairs, nearly all in halides, and a like calculation of neutral oxygen vacancies was 0.8 eV off. All those tests but the oxygen vacancies' had VASP's energies for the supercells, and not our DFT code's. The cells weren't relaxed again in our DFT code, which would usually change the energies only slightly. A capture's relaxation and emission peak are more sensitive to that."}, "notes": ["The remaining notes are on the crystal's structure and ground state.", "In a wide-gap oxide of Ti, V, Nb, Ta, Mo or W, the gap in r²SCAN is typically 0 to 15% below the measured edge of absorption, by our tests."], "caution": "Some of these results are doubtful; see the notes after them.", "structure": {"cell": {"a": 3.729, "b": 9.725, "c": 10.015}, "sites": [["Mg", "4c", 0, 0.196, 0.25], ["Ti", "8f", 0, 0.1328, 0.5672], ["O", "4c", 0, 0.7832, 0.25], ["O", "8f", 0, 0.0465, 0.113], ["O", "8f", 0, 0.3137, 0.0623]], "relaxed_in": "r²SCAN", "starting_structure": "a calculated one from the Materials Project"}, "values": {"host_band_gap_eV": 4.48, "stable_charges": null, "transition_levels": [{"charges": "+3/+2", "above_valence_band_eV": null, "below_conduction_band_eV": null}, {"charges": "+2/+1", "above_valence_band_eV": null, "below_conduction_band_eV": null}, {"charges": "+1/-1", "above_valence_band_eV": null, "below_conduction_band_eV": null}], "formation_energy_with_fermi_level_at_valence_band_top_eV": {"+3": null, "+2": null, "+1": null, "0": 2.78, "-1": 4.59}, "formation_energy_with_fermi_level_in_mid_gap_eV": 2.35, "growth_for_these_energies": {"favours_the_defect": "most", "chemical_potentials_from_elements_at_0_K_eV": {"N": -1.03, "O": -3.57}, "in_equilibrium_with": ["N₂ gas at 1000 K and 1 bar", "solid MgTiO₃ from the Materials Project", "solid TiN from the Materials Project"]}, "unpaired_electrons": {"+3": null, "+2": null, "+1": 0, "-1": 0}, "capture_of_a_carrier": {"charge_before": 0, "captures": "electron", "zero_phonon_line_eV": 2.67, "relaxation_energy_eV": 1.18, "mean_phonon_energy_meV": 65, "huang_rhys_factor": 18.1, "classical_barrier_to_nonradiative_capture_eV": 0.47, "emission_peak_if_radiative_eV": 1.49, "emission_width_at_300_K_eV": 0.71}}, "ground_state": {"method": "r²SCAN", "program": "our DFT code", "energy_above_hull_meV_per_atom": 0, "magnetic_order": "none"}, "notes_on_the_results": {"notes": ["Charges from +3 to −1 were calculated, in a supercell of 80 atoms whose images lie 9.7 Å apart. There, at one mean-value k-point, away from Γ, VASP relaxed 19 defect structures with PBEsol, and then, with r²SCAN, the best at each charge that the defect held. A relaxation stops, often at its first step in the second functional, once it is predicted to gain under 4 meV more in the first or 8 meV in the second, and that gain is counted. One that runs out of steps may have up to 50 meV left. The size correction (after Kumagai and Oba) uses a static permittivity of 19 to 27 by axis. Of three sites it is on the one that is lowest at a charge of −1, by 0.23 and 0.25 eV in PBEsol. Its other charges were started only there, and on another site its levels may differ.", "Aligned by the mean electrostatic potential, HSE06's valence-band top lies 0.66 eV below r²SCAN's, and its conduction-band bottom 0.58 eV above r²SCAN's, whose gap is 3.24 eV with the supercell's settings. Unless it is said below, a deep level stays put while those edges move, so its depth changes by that edge's shift.", "The formation energies and levels are from single points in our DFT code with r²SCAN, at the same k-point, on the structures that VASP relaxed: the perfect cell's and the defect's at charges of +3, +2, +1, 0 and −1. The elements' energies are our DFT code's too, as the chemical potentials are. The structures, the spins, the orbitals that decide which states count and the relaxation that follows a capture are VASP's. So are r²SCAN's own gap and band edges above, and the energy by which the perfect crystal traps a carrier, which therefore compares only roughly with the energies here.", "At a charge of −1, it has 3 Ti at 1.88 to 2.07 Å and 1 Mg at 2.22 Å, where O had 3 Ti at 1.94 to 2.19 Å and 1 Mg at 2.20 Å. At a charge of +2, with one unpaired electron and 54% of the atoms' spin on one N, it has 1 O at 1.34 Å and 2 Ti at 2.01 to 2.12 Å, where O had 3 Ti at 1.94 to 2.19 Å and 1 Mg at 2.20 Å, and lies 0.8 Å off the site, and one O atom has moved 1.1 Å towards the defect's site. At a charge of +3, with two unpaired electrons and 81% of the atoms' spin on one N and one O, it has 1 O at 1.26 Å, where O had 3 Ti at 1.94 to 2.19 Å and 1 Mg at 2.20 Å, and lies 1.2 Å off the site, and one O atom has moved 1.0 Å off its site.", "At a charge of 0 the defect can capture an electron from the conduction-band bottom, which frees 2.67 eV. The atoms then move, by 1.8 amu^½ Å in mass-weighted distance, and give 1.18 eV to phonons, so the emission peaks at 1.49 eV. Of that relaxation, 0.35 eV is the correction for the cell's size, mostly for the ions' polarisation beyond it. The motion and its forces are only those within the cell. By the forces that set off that motion, the phonons' mean energy is 65 meV, and so the Huang–Rhys factor is 18. That makes the band 0.65 eV wide at half its height in the cold, and 0.71 eV at 300 K. The two states' parabolas cross 0.47 eV up, which is the classical barrier to capture without light. Any error in HSE06's gap passes into these energies. This capture is at the level (0/−1), 1.82 eV above the valence-band top and 2.67 eV below the conduction-band bottom. That isn't among the levels above, since the state at a charge of 0 misses being stable by 0.01 eV where it comes nearest. In that state, with one unpaired electron and 63% of the atoms' spin on one N, it has 3 Ti at 1.98 to 2.16 Å and 1 Mg at 2.36 Å, where O had 3 Ti at 1.94 to 2.19 Å and 1 Mg at 2.20 Å. Stiff modes rule the phonons' mean energy, so the Huang–Rhys factor is a lower bound. The electron is taken from its band's edge, though by this method it first traps itself in this crystal, by 0.24 eV, which would lower the zero-phonon line by as much. In our tests in GaN, this method's emission peaks were 0.15 to 0.9 eV too low.", "The closed shell at a charge of +1 came out unstable beside a stable open one, from whose structure it wasn't started. So a lower form or spin of it may have been missed, and its energy and levels aren't settled.", "These numbers aren't settled, and are only for information. With the Fermi level at the valence-band top, the formation energy came out at 1.25 eV at a charge of +1.", "N₂ and O₂ are taken as no richer than at 1000 K and 1 bar, and all else is at 0 K. With the Fermi level near enough to the valence-band top its energy is below zero, so it would form until it had pushed the Fermi level back.", "Its structure at a charge of +1 isn't described here, and may differ by bonds that are broken or made. No charge more positive than +3 was calculated, though it may reach one, so a level may be missing, and the formation energy too high. Each charge's spin was chosen in PBEsol, at a k-point that splits degenerate levels, so a higher one may be the true one. Only the nearest neighbours are listed, so longer bonds may be left out. In such a compound of Ti, HSE06's gap may be too wide as well as too narrow, and the levels' depths err with it. The edges' error also passes into the formation energies of charged states, and of those with a shallow or localised carrier.", "With two or more holes, this defect may have a lower structure than the search found, since the atoms around it can then bond or move in more ways than were tried. So the values that this is likeliest to change aren't given, and the others are for the structures that were found."]}, "run_times": {"this_property": ["Our DFT code, r²SCAN single point, 7 runs: from 5 s (16 atoms, 48 k-points) to 91 s (80 atoms, 1 k-point, spin-polarised) on 4 vCPUs, summing to 6.5 min.", "Our DFT code, HSE06 single point with band energies (16 atoms, 30 k-points, bands at 3 k-points): 40 s on 16 vCPUs (AMD EPYC).", "Our DFT code, r²SCAN single point with band energies (16 atoms, 108 k-points, bands at 4 k-points): 7 s on 4 vCPUs (AMD EPYC).", "Our DFT code, r²SCAN DFPT Γ-point phonons, permittivity and Born charges with their ground state (16 atoms, 48 k-points, further k-points of its own for the field's response): 28 s on 16 vCPUs (AMD EPYC).", "pydefect, finite-size charge corrections, 22 runs: 2 to 3 s each on 4 vCPUs (AMD EPYC), summing to 50 s.", "Its runs, timed or not, include those on the perfect crystal, and any on an element, but not those behind its hull of competing phases."]}}